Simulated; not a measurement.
{"formula": "BiGa2Se4", "space_group": "P4/nnc", "property": "effective masses", "method": {"name": "r²SCAN+rVV10 without spin–orbit coupling or phonons, as the bare bands' conductivity masses, averaged over each edge's carriers at 300 K", "program": "The DFT code and BoltzTraP2 26.3.1", "known_error": "Without spin–orbit coupling, masses in compounds of Tl, Pb, Bi, Po or At can be far off, and in our tests on two lead chalcogenides were about four times the measured ones or more."}, "notes": ["A carrier's mass is the harmonic mean over directions.", "The distance to the next band is the least at one k-point, among the states within 0.1 eV of the edge.", "Spin–orbit coupling on its heavy atoms can change the masses markedly.", "Spin–orbit coupling splits a degenerate valence top, and can make the holes' density-of-states mass lighter.", "The remaining notes are on the crystal's structure and ground state.", "Without spin–orbit coupling, the gap in r²SCAN+rVV10 of a compound of Pb, Bi or Po can be far wider than the real one, as it is in PbTe and Bi₂Te₃.", "With spin–orbit coupling a gap in r²SCAN+rVV10 is usually too narrow, so it needn't be nearer the real one than the gap without."], "caution": "The crystal's structure or ground state is in some doubt; see the notes after the results.", "structure": {"origin_choice": 2, "cell": {"a": 7.752, "c": 12.547}, "sites": [["Bi", "4e", 0.25, 0.25, 0.1241], ["Ga", "4c", 0.25, 0.75, 0.75], ["Ga", "4d", 0.25, 0.75, 0], ["Se", "16k", 0.0746, 0.5892, 0.1254]], "relaxed_in": "r²SCAN+rVV10", "starting_structure": "a calculated one from the Materials Project"}, "values": {"electron_mass_mₑ": 1.3, "electron_masses_by_direction_mₑ": {"in the ab plane": 1.9, "along c": 0.82}, "electron_density_of_states_mass_mₑ": 3.4, "effective_density_of_conduction_states_at_300_K_per_cm3": 1.5e+20, "conduction_bottom_at": "A", "distance_to_the_next_conduction_band_eV": 0.0, "hole_mass_mₑ": 0.97, "hole_masses_by_direction_mₑ": {"in the ab plane": 0.74, "along c": 2.7}, "hole_density_of_states_mass_mₑ": 1.8, "effective_density_of_valence_states_at_300_K_per_cm3": 6.1e+19, "valence_top_at": "M", "distance_to_the_next_valence_band_eV": 0.0}, "ground_state": {"method": "r²SCAN+rVV10", "program": "dft", "energy_above_hull_meV_per_atom": 0, "magnetic_order": "none"}, "notes_on_the_results": {"notes": ["Two bands meet at the conduction bottom.", "Two bands meet at the valence top.", "The remaining notes are on the crystal's structure and ground state.", "The ground state's band edges weren't searched for again with spin–orbit coupling, so its gap with that may be too wide."]}, "run_times": {"this_property": ["r²SCAN+rVV10 single point with band energies, 6 runs (28 atoms, 18 k-points): from 17 s (bands at 16 k-points) to 2.3 min (bands at 320 k-points) on 16 vCPUs (AMD EPYC), summing to 8.8 min.", "r²SCAN+rVV10 single point with band energies (28 atoms, 18 k-points, bands at 1 k-point): 25 s on 4 vCPUs (AMD EPYC).", "BoltzTraP2, band interpolation and Boltzmann transport (28 atoms, 11 bands, 566 irreducible k-points): 7 s on 4 vCPUs (Intel Xeon).", "Together these used 2.4 vCPU-hours."]}}